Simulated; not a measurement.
{"material": "amorphous SiO₂/largely crystalline HfO₂ with an oxide layer of 75% Y and 25% Mo", "family": "dipole layers between amorphous silica and largely crystalline hafnia", "design": {"dopant": "Y", "codopant": "Mo", "share": 25}, "added_cations_1e14_per_cm2": {"Mo": 1.81, "Y": 5.44}, "method": "Learned potentials made this structure. NEP89 quenched the two films, and PET-MAD relaxed them, and then, with every mass set to 25 u, melted the middle of the stack at 5000 K, held it at 3200 K for 4.5 ps, cooled it to 1400 K in 9 ps and then to 100 K, and relaxed it. r²SCAN at 500 eV (PAW, Γ point, dipole correction) then relaxed it for up to 12 steps, towards 0.12 eV/Å. Atoms tagged 0 stayed where the potentials put them, and those tagged 2 moved as one body. The undoped stacks' and crystalline oxides' values were calculated beforehand in the DFT code, with the same PAW files. A threshold shift is the vacuum step of a blank, which is the same stack with a layer of HfO₂, less this stack's.", "check_against_measurements": "This method missed its check: for six elements, differences between mean shifts were 0.32 V off, where 0.25 was allowed and predicting no change gives 0.44. That supports a large change's direction, and not its size. The other quantities are unchecked. No measured shift was compared for Mo. Measured with Y alone, in other stacks: −0.14 V for 0.1 nm of its oxide, and −0.22 V for 0.7 nm (Zheng et al., IEEE Transactions on Electron Devices, 2022).", "limits": "There is no silicon channel, gate metal or fixed charge, and the layer was put at the interface by hand. The potentials have no explicit long-range electrostatics. PET-MAD's energies favour large dipoles more than r²SCAN's do, so it probably exaggerates differences between layers. The slab's free faces can set its gap. The melt's height is fixed by an assumed volume for each oxide, which the added thickness mostly repeats.", "note": "This is one small glass. Its step scatters from glass to glass by 0.6 to 1.2 V, depending on the layer, so only the mean of many is a prediction. A state's shares are as the DFT code divides it among the atoms, and another division would give other shares.", "zero_of_the_shifts": "The blank only adds HfO₂ to HfO₂, which should shift nothing, yet its vacuum step lies 0.26 ± 0.05 V from that of the stack with no layer, for an unknown cause. So the zero of these shifts is unsure by about that much, and those from the blank were mostly more negative than the measured ones.", "threshold_shift_of_all_cells_V": {"mean": -0.419, "standard_error": 0.08, "cells": 128, "mean_from_the_stack_with_no_layer": -0.154}, "r2SCAN": {"vacuum_step_hafnia_less_silica_eV": -0.82, "slab_gap_eV": 2.7, "highest_filled_state_shares": {"O": 0.95, "Si": 0.0, "Hf": 0.05, "Mo": 0.0, "Y": 0.0}, "lowest_empty_state_shares": {"O": 0.37, "Si": 0.01, "Hf": 0.0, "Mo": 0.6, "Y": 0.02}, "threshold_shift_V": -0.597, "largest_force_left_eV_per_angstrom": 0.056, "dopants": {"Mo": {"effective_coordination_number": 3.88, "oxygen_bond_angstrom": 1.792, "share_of_its_oxygens_on_Si": 0.12, "share_of_its_oxygens_on_Hf": 0.0}, "Y": {"effective_coordination_number": 5.33, "oxygen_bond_angstrom": 2.278, "share_of_its_oxygens_on_Si": 0.54, "share_of_its_oxygens_on_Hf": 0.21}}, "Si_O_Si_bridges": 40, "oxygens_on_one_Si": 16, "O_O_bonds": 0}, "structure_from_the_learned_potentials": {"cell_angstrom": [10.5, 10.5, 30.0], "elements": "O O O O O O Si O O O O O Si Si O O Si O O Si O O Si Si O O O Si O Si Si O O O O O Si O O O Si O O Si Si Si O Si Si Si Si Si O O Si Si O O O O O Si O O Si O O O O O O O Hf O Hf Hf O Hf Hf Hf O Hf O O O O O O O Hf Hf O Hf Hf O O O O Hf O O O Hf O O O O Hf O O O O O Hf O O O Hf Hf Hf O Hf O O O Hf Hf O O O O O O O O O O Hf Hf O O O Hf O O Mo Y O O O O Y O O O Mo Y Y O Y O O O O Y O O", "tags": "11011101000011110100001111110101011001101010001011111001111110011000000121112121222212212121211121221121211211122111211112222122112212222121112211111111111111111111111", "positions_angstrom": [[8.149, 3.534, 11.822], [1.505, 8.238, 12.077], [5.738, 10.232, 6.447], [1.09, 2.947, 13.059], [4.379, 3.251, 11.341], [4.085, 0.605, 10.951], [6.43, 6.566, 7.675], [8.685, 4.515, 14.135], [1.25, 0.537, 7.56], [0.655, 1.933, 5.44], [3.642, 8.702, 6.885], [6.142, 5.999, 9.197], [6.958, 10.03, 17.309], [5.121, 6.798, 10.186], [10.05, 1.372, 9.222], [5.571, 6.389, 17.301], [0.728, 7.141, 8.076], [2.205, 1.772, 9.635], [9.621, 7.134, 5.53], [8.644, 1.46, 8.414], [10.139, 5.967, 7.834], [3.02, 0.403, 5.767], [1.292, 2.074, 16.049], [9.302, 10.026, 11.841], [7.852, 6.233, 12.193], [8.723, 1.045, 11.603], [4.095, 7.321, 15.08], [2.018, 3.844, 13.979], [0.461, 9.756, 5.334], [7.13, 7.691, 12.197], [0.999, 1.764, 8.597], [4.405, 5.886, 11.352], [2.16, 6.698, 7.424], [0.945, 7.354, 9.659], [6.296, 1.634, 11.731], [4.944, 6.432, 6.961], [1.363, 0.512, 5.944], [7.701, 2.308, 9.47], [8.144, 8.928, 12.081], [7.773, 0.113, 8.188], [3.156, 0.433, 9.67], [8.379, 9.39, 6.018], [6.957, 9.885, 18.959], [7.14, 9.61, 7.075], [4.124, 10.233, 6.824], [3.674, 7.267, 7.596], [0.8, 0.941, 15.022], [10.28, 2.947, 6.424], [4.633, 4.539, 12.262], [7.004, 7.1, 17.324], [1.116, 8.674, 10.58], [7.66, 2.165, 11.084], [1.24, 5.205, 14.427], [0.056, 8.493, 7.481], [9.87, 8.713, 6.028], [4.693, 1.742, 11.913], [10.207, 9.487, 10.616], [3.504, 9.822, 15.463], [7.186, 7.374, 18.956], [3.381, 4.616, 13.333], [10.166, 10.361, 13.138], [9.252, 5.818, 6.477], [8.962, 2.128, 6.962], [6.038, 7.859, 10.989], [7.715, 4.741, 12.884], [9.746, 4.379, 5.834], [3.961, 7.389, 9.191], [6.796, 8.162, 7.738], [7.65, 5.815, 6.883], [4.055, 0.388, 8.318], [0.745, 3.134, 7.74], [2.245, 9.622, 9.888], [5.206, 6.749, 23.136], [8.728, 4.337, 20.8], [5.098, 0.606, 19.339], [8.738, 5.826, 19.356], [5.206, 2.865, 24.609], [6.976, 8.496, 20.618], [3.456, 4.161, 24.239], [1.725, 0.673, 19.231], [1.706, 2.865, 24.611], [6.957, 9.412, 24.236], [10.456, 0.382, 22.85], [6.956, 2.911, 22.654], [7.023, 2.018, 18.88], [5.209, 8.117, 24.607], [5.206, 0.057, 24.661], [3.56, 1.9, 19.174], [3.454, 2.91, 22.654], [1.608, 5.858, 19.166], [3.456, 9.411, 24.236], [8.715, 9.604, 20.744], [6.954, 4.161, 24.239], [10.436, 3.252, 20.522], [5.218, 7.048, 20.877], [1.622, 4.37, 20.71], [3.456, 0.383, 22.847], [10.421, 1.912, 19.032], [8.704, 6.747, 23.137], [10.46, 8.161, 22.65], [1.756, 9.64, 20.753], [8.674, 1.797, 20.977], [10.456, 9.409, 24.238], [1.679, 1.827, 20.959], [3.457, 5.634, 22.85], [3.339, 7.24, 18.893], [5.373, 1.757, 20.997], [1.706, 6.747, 23.134], [0.068, 3.106, 15.968], [1.749, 7.079, 20.961], [6.904, 4.829, 19.158], [8.707, 8.116, 24.608], [8.706, 0.058, 24.666], [6.931, 3.274, 20.547], [3.399, 4.693, 18.979], [3.843, 8.998, 12.937], [10.457, 2.909, 22.657], [8.866, 0.609, 19.319], [0.018, 8.53, 20.558], [3.381, 3.309, 20.565], [1.467, 6.206, 17.154], [5.207, 1.498, 23.136], [3.457, 8.16, 22.652], [1.706, 5.307, 24.662], [5.206, 5.307, 24.663], [5.071, 5.773, 19.238], [1.706, 1.497, 23.138], [8.708, 2.866, 24.611], [5.189, 9.59, 20.728], [5.142, 4.297, 20.791], [8.702, 5.307, 24.665], [6.955, 5.633, 22.849], [8.413, 6.355, 17.078], [6.96, 8.162, 22.651], [1.706, 8.115, 24.605], [6.959, 0.385, 22.848], [1.707, 0.056, 24.664], [3.412, 8.481, 20.504], [10.455, 4.161, 24.24], [10.392, 7.155, 19.162], [3.43, 9.879, 18.852], [8.607, 7.04, 21.033], [8.708, 1.498, 23.14], [10.454, 5.633, 22.851], [1.996, 1.346, 17.268], [4.899, 8.859, 14.317], [2.764, 7.948, 16.74], [10.375, 4.658, 18.837], [5.679, 3.027, 16.473], [5.849, 10.315, 14.587], [8.331, 3.751, 17.092], [4.345, 1.401, 15.531], [7.795, 1.958, 15.135], [0.026, 9.928, 18.967], [1.476, 8.102, 14.913], [7.31, 2.428, 16.771], [2.416, 6.819, 13.506], [10.148, 5.22, 16.129], [4.122, 1.597, 13.391], [9.724, 2.134, 13.855], [6.305, 7.817, 13.595], [8.263, 0.504, 17.187], [6.059, 4.55, 13.028], [6.919, 8.588, 16.59], [1.706, 9.906, 13.812], [2.555, 2.946, 15.295], [5.63, 0.456, 17.176]]}, "structure_after_r2SCAN": {"cell_angstrom": [10.5, 10.5, 30.0], "elements": "O O O O O O Si O O O O O Si Si O O Si O O Si O O Si Si O O O Si O Si Si O O O O O Si O O O Si O O Si Si Si O Si Si Si Si Si O O Si Si O O O O O Si O O Si O O O O O O O Hf O Hf Hf O Hf Hf Hf O Hf O O O O O O O Hf Hf O Hf Hf O O O O Hf O O O Hf O O O O Hf O O O O O Hf O O O Hf Hf Hf O Hf O O O Hf Hf O O O O O O O O O O Hf Hf O O O Hf O O Mo Y O O O O Y O O O Mo Y Y O Y O O O O Y O O", "tags": "11011101000011110100001111110101011001101010001011111001111110011000000121112121222212212121211121221121211211122111211112222122112212222121112211111111111111111111111", "positions_angstrom": [[7.986, 3.864, 11.397], [1.56, 8.28, 12.139], [5.738, 10.232, 6.447], [1.212, 3.163, 13.195], [4.499, 3.398, 11.346], [4.176, 0.767, 10.927], [6.43, 6.566, 7.675], [8.798, 4.402, 13.794], [1.25, 0.537, 7.56], [0.655, 1.933, 5.44], [3.642, 8.702, 6.885], [6.142, 5.999, 9.197], [7.453, 10.536, 17.426], [5.171, 6.881, 10.167], [10.05, 1.378, 9.215], [6.101, 6.945, 17.418], [0.728, 7.141, 8.076], [2.204, 1.783, 9.634], [9.621, 7.134, 5.53], [8.644, 1.46, 8.414], [10.139, 5.967, 7.834], [3.02, 0.403, 5.767], [1.567, 2.259, 16.144], [9.385, 10.27, 11.901], [7.946, 6.449, 12.151], [8.861, 1.323, 11.628], [4.328, 7.637, 15.218], [2.181, 4.041, 14.085], [0.461, 9.756, 5.334], [7.209, 7.898, 12.108], [0.999, 1.764, 8.597], [4.476, 6.038, 11.378], [2.16, 6.698, 7.424], [0.934, 7.455, 9.656], [6.407, 1.728, 11.75], [4.944, 6.432, 6.961], [1.363, 0.512, 5.944], [7.677, 2.307, 9.402], [8.174, 9.188, 12.025], [7.773, 0.113, 8.188], [3.206, 0.482, 9.698], [8.379, 9.39, 6.018], [7.388, 10.431, 19.076], [7.14, 9.61, 7.075], [4.124, 10.233, 6.824], [3.674, 7.267, 7.596], [0.989, 1.126, 15.163], [10.28, 2.947, 6.424], [4.724, 4.692, 12.269], [7.55, 7.619, 17.459], [1.17, 8.73, 10.643], [7.708, 2.324, 11.019], [1.478, 5.407, 14.644], [0.056, 8.493, 7.481], [9.87, 8.713, 6.028], [4.807, 1.882, 11.904], [10.335, 9.657, 10.734], [3.712, 10.157, 15.473], [7.691, 7.927, 19.09], [3.496, 4.796, 13.354], [10.221, 10.577, 13.232], [9.252, 5.818, 6.477], [8.962, 2.128, 6.962], [6.118, 7.988, 10.881], [7.784, 4.881, 12.673], [9.746, 4.379, 5.834], [3.961, 7.389, 9.191], [6.796, 8.162, 7.738], [7.65, 5.815, 6.883], [4.055, 0.388, 8.318], [0.745, 3.134, 7.74], [2.345, 9.655, 9.985], [5.66, 7.389, 23.261], [9.203, 4.933, 20.947], [5.55, 1.188, 19.455], [9.206, 6.407, 19.526], [5.66, 3.505, 24.734], [7.428, 9.092, 20.736], [3.91, 4.801, 24.364], [2.187, 1.208, 19.378], [2.16, 3.506, 24.737], [7.411, 10.052, 24.362], [10.91, 1.022, 22.976], [7.41, 3.552, 22.78], [7.353, 2.573, 18.976], [5.663, 8.758, 24.732], [5.66, 0.698, 24.786], [3.977, 2.468, 19.247], [3.908, 3.551, 22.78], [2.106, 6.409, 19.345], [3.91, 10.052, 24.362], [9.16, 10.208, 20.862], [7.408, 4.802, 24.364], [10.895, 3.809, 20.647], [5.674, 7.66, 20.967], [2.078, 4.942, 20.825], [3.91, 1.024, 22.973], [10.9, 2.458, 19.166], [9.158, 7.388, 23.262], [10.914, 8.802, 22.776], [2.206, 10.212, 20.874], [9.102, 2.406, 21.063], [10.91, 10.049, 24.363], [2.144, 2.42, 21.095], [3.911, 6.274, 22.975], [3.77, 7.8, 18.99], [5.761, 2.39, 21.106], [2.16, 7.388, 23.26], [0.367, 3.33, 16.159], [2.226, 7.671, 21.096], [7.388, 5.384, 19.28], [9.161, 8.757, 24.733], [9.16, 0.698, 24.791], [7.384, 3.861, 20.662], [3.884, 5.251, 19.112], [3.887, 9.195, 12.987], [10.911, 3.549, 22.782], [9.332, 1.171, 19.418], [0.46, 9.103, 20.682], [3.869, 3.862, 20.674], [1.929, 6.606, 17.316], [5.661, 2.138, 23.262], [3.911, 8.801, 22.778], [2.16, 5.947, 24.788], [5.66, 5.948, 24.789], [5.542, 6.351, 19.346], [2.16, 2.138, 23.264], [9.162, 3.507, 24.737], [5.658, 10.207, 20.873], [5.611, 4.913, 20.913], [9.156, 5.947, 24.79], [7.409, 6.274, 22.975], [8.945, 6.827, 17.268], [7.414, 8.802, 22.777], [2.16, 8.756, 24.731], [7.413, 1.026, 22.974], [2.161, 0.697, 24.79], [3.886, 9.064, 20.617], [10.909, 4.802, 24.366], [10.886, 7.693, 19.305], [3.912, 10.448, 19.014], [9.086, 7.664, 21.166], [9.162, 2.139, 23.265], [10.908, 6.274, 22.976], [2.356, 1.589, 17.349], [5.043, 9.097, 14.307], [3.019, 8.425, 16.815], [10.805, 5.176, 18.924], [5.847, 3.445, 16.59], [6.061, 10.498, 14.6], [8.551, 4.241, 16.988], [4.692, 1.658, 15.514], [7.857, 2.219, 15.27], [0.462, 10.467, 19.093], [1.699, 8.385, 15.009], [7.495, 2.903, 16.865], [2.579, 7.038, 13.64], [10.669, 5.49, 16.56], [4.255, 1.745, 13.39], [9.847, 2.375, 14.039], [6.347, 8.03, 13.483], [8.717, 1.063, 17.343], [6.151, 4.742, 13.018], [7.55, 9.096, 16.724], [1.818, 10.15, 13.846], [2.805, 3.111, 15.33], [6.089, 0.904, 17.227]]}, "run_times": ["melt and quench of 2 cells with the learned potential PET-MAD, 64 runs (167 atoms): 3,238 to 5,527 s each on 4 vCPUs (AMD EPYC, Intel Xeon).", "r²SCAN relaxation, 128 runs (167 atoms): 131 to 953 s each on 16 vCPUs (AMD EPYC, Intel Xeon).", "HSE06 single point, 4 runs (167 atoms): 482 to 805 s each on 16 vCPUs (AMD EPYC, Intel Xeon)."]}